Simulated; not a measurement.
{"formula": "RbLiOsBr6", "space_group": "P312", "property": "magnetic ground state among collinear orders", "method": {"name": "r²SCAN+rVV10", "program": "dft", "known_error": "On insulators without a U in our tests, it told rightly whether a magnet has a net moment or is an antiferromagnet in 124 of 135, missed measured ordered moments by 0.4 μB on average, and gave an order to 9 of 22 that really have none. Its competing phases and elements may have used any of our builds. Put on one zero, their energies agreed within 0.13 meV per atom in nine of ten, but about one magnetic run in fifty ended in another state."}, "notes": ["The moments are spins alone, and a site's is that within a sphere whose radius is about 0.4 of its atom's shortest bond. That holds only a third to three quarters of a 4d or 5d ion's spin.", "The values with spin–orbit coupling rest on a further run, with no atom moved and the spins started along c. All the others leave it out.", "Without a U, the gap in r²SCAN+rVV10 of a compound with moments on an open d shell can be several times too narrow.", "With spin–orbit coupling a gap in r²SCAN+rVV10 is usually too narrow, so it needn't be nearer the real one than the gap without.", "The magnetic orders were compared without spin–orbit coupling, which is strong on Os, and can change which is lowest."], "caution": "Some of these results are doubtful; see the notes after them.", "values": {"magnetic_order": "antiferromagnetic", "kind_of_order_is_decided_in_this_method": false, "net_moment_μB_per_formula_unit": 0.0, "site_moments_μB": {"Os": [1.26, -1.26], "Br": [0.04, -0.04]}, "with_spin_orbit": {"sizes_of_spin_moments_μB": {"Os": 1.14}}, "without_it_on_the_same_k_points": {"sizes_of_spin_moments_μB": {"Os": 1.26}}, "list_of_orders": [{"order": "the ground state's order (spins opposed in none of the Os–Os pairs at 6.68 Å and all at 7.56 Å)", "energy_meV_per_magnetic_atom": -0.5}, {"order": "spins opposed in none of the Os–Os pairs at 6.68 Å and half at 7.56 Å", "energy_meV_per_magnetic_atom": -0.2}, {"order": "parallel spins", "energy_meV_per_magnetic_atom": 0}, {"order": "spins opposed in 2/3 of the Os–Os pairs at 6.68 Å and all at 7.56 Å", "energy_meV_per_magnetic_atom": 3.1}]}, "structure": {"cell": {"a": 6.682, "c": 7.565}, "sites": [["Rb", "1a", 0, 0, 0], ["Li", "1d", "1/3", "2/3", 0.5], ["Os", "1f", "2/3", "1/3", 0.5], ["Br", "6l", 0.3751, 0.0198, 0.6918]], "relaxed_in": "r²SCAN+rVV10", "starting_structure": "a calculated one from the Alexandria database"}, "ground_state": {"method": "r²SCAN+rVV10", "program": "dft", "energy_above_hull_meV_per_atom": 73}, "notes_on_the_results": {"notes": ["By their coarse meshes of k-points, the list's energies can be several meV off.", "The magnetic order is undecided, since the lowest states are too close to rank with confidence. One of them has a net moment of 2.0 μB per formula unit, and the values are for another. Spins are parallel out to 6.68 Å, and opposed in all of the Os–Os pairs at 7.56 Å and in all at 10.09 Å. The spins form alternating (001) layers, 7.6 Å apart. With its spins parallel, the net moment is 2.00 μB per formula unit, which counts the spin outside the spheres too.", "This is the lowest state found from seven collinear starts. The list's distances and energies, per Os, are from rougher runs with fewer k-points, on the structure relaxed from parallel spins. With the full k-points, and relaxed only where that promised a gain, this state lies 0.5 meV per Os below parallel spins. Relaxing this order promised next to no gain, so its structure is the one to which the parallel start relaxed. The gap depends on the order: in r²SCAN+rVV10 and on the same k-points, another state, with a net moment of 2.0 μB per formula unit, has a gap that is 0.06 eV narrower. The list leaves out further states, from +3.1 up.", "By the formula's charges, its Os has four 5d electrons, and in an octahedron spin–orbit coupling usually leaves such an ion with no moment (J = 0). So the real crystal may well have no moments on Os, and no order of them. In our tests K₂OsBr₆ and Ba₂YIrO₆ kept their moments even with the coupling, though both are really non-magnetic (Warzanowski et al., doi:10.1103/PhysRevB.108.125120, 2023; and Hammerath et al., arXiv:1707.06027, 2017)."]}}